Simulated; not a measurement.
{"formula": "Ba3Lu4O9", "space_group": "R3", "property": "point defect", "of": {"defect": "O vacancy", "site": ["O", "9b", 0.0009, 0.5412, 0.5808]}, "method": {"name": "r²SCAN supercell at one k-point, searched from several starting structures in PBEsol, corrected for its size, and set against HSE06's band edges, with the energies of the states that are stable or nearly so from a larger supercell of 176 atoms", "program": "VASP 6.6.1, with our DFT code for the band edges and the permittivity, and pydefect 0.10.1 for the correction", "known_error": "Seven anion vacancies' levels were 0.6 eV from measured ones on average; formation energies were 0.5 eV off for Schottky and Frenkel pairs, nearly all in halides, and a like calculation of neutral oxygen vacancies was 0.8 eV off; those tests had no larger supercell."}, "notes": ["An element's sites are numbered in the order in which the structure lists them. HSE06 often makes so wide a gap too narrow, by a few tenths of an eV or, in the widest, by over 2 eV, so levels may lie further from one edge or both than is given, and one just inside the true gap may be missed. The edges' error also passes into the formation energies of charged states, and of those with a shallow or localised carrier.", "The remaining notes are on the crystal's structure and ground state.", "The gap in r²SCAN is typically 20 to 30% too narrow, by our tests."], "caution": "Some of these results are doubtful; see the notes after them.", "values": {"host_band_gap_eV": 5.0, "stable_charges": [2, 1, 0], "further_charges_may_be_stable": true, "transition_levels": [{"charges": "+2/+1", "above_valence_band_eV": 3.13, "below_conduction_band_eV": 1.87}, {"charges": "+1/0", "above_valence_band_eV": 3.92, "below_conduction_band_eV": 1.08}], "formation_energy_with_fermi_level_at_valence_band_top_eV": {"+2": -6.05, "+1": -2.92, "0": 1.0}, "formation_energy_with_fermi_level_in_mid_gap_eV": -1.05, "growth_for_these_energies": {"favours_the_defect": "most", "chemical_potentials_from_elements_at_0_K_eV": {"O": -5.71}, "in_equilibrium_with": ["elemental Ba", "solid BaLu₂O₄ from the Materials Project"]}, "opposite_growth": {"chemical_potentials_from_elements_at_0_K_eV": {"O": -1.1}, "in_equilibrium_with": ["O₂ gas at 1000 K and 1 bar"], "adds_to_formation_energy_eV": 4.62}, "unpaired_electrons": {"+2": 0, "+1": 1, "0": 0}, "capture_of_a_carrier": {"charge_before": 1, "captures": "hole", "zero_phonon_line_eV": 3.13, "relaxation_energy_eV": 1.02, "mean_phonon_energy_meV": 38, "huang_rhys_factor": 27.0, "classical_barrier_to_nonradiative_capture_eV": 1.1, "emission_peak_if_radiative_eV": 2.11, "emission_width_at_300_K_eV": 0.58}}, "structure": {"cell": {"a": 5.999, "c": 24.866}, "sites": [["Ba", "3a", 0, 0, 0], ["Ba", "3a", 0, 0, 0.1617], ["Ba", "3a", 0, 0, 0.5829], ["Lu", "3a", 0, 0, 0.2987], ["Lu", "3a", 0, 0, 0.4233], ["Lu", "3a", 0, 0, 0.7373], ["Lu", "3a", 0, 0, 0.8623], ["O", "9b", 0.0009, 0.5412, 0.5808], ["O", "9b", 0.0137, 0.443, 0.0247], ["O", "9b", 0.1134, 0.7646, 0.4683]], "relaxed_in": "r²SCAN", "starting_structure": "a calculated one from the Materials Project"}, "ground_state": {"method": "r²SCAN", "program": "our DFT code", "energy_above_hull_meV_per_atom": 0, "magnetic_order": "none"}, "notes_on_the_results": {"notes": ["Charges from +2 to 0 were calculated, in a supercell of 64 atoms whose images lie 10.8 Å apart. There, at one mean-value k-point, away from Γ, VASP relaxed 28 defect structures with PBEsol, and then, with r²SCAN, the best at each charge that the defect held. A relaxation stops, often at its first step in the second functional, once it is predicted to gain under 4 meV more in the first or 8 meV in the second, and that gain is counted. One that runs out of steps may have up to 50 meV left. The size correction (after Kumagai and Oba) uses a static permittivity of 19 to 45 by axis. Each of three sites of O had its own search through the charges. The numbers here are for the site O1, on which the defect costs least in r²SCAN, to within 0.1 eV, in mid-gap.", "Aligned by the mean electrostatic potential, HSE06's valence-band top lies 0.93 eV below r²SCAN's, and its conduction-band bottom 0.14 eV above r²SCAN's, whose gap is 3.92 eV with the supercell's settings. Unless it is said below, a deep level stays put while those edges move, so its depth changes by that edge's shift.", "With r²SCAN, VASP also relaxed the states that are stable or nearly so in a larger supercell, of 176 atoms whose images lie 15.0 Å apart, and corrected them likewise. That changed their energies by −0.15 eV at +2, +0.01 eV at +1 and +0.08 eV at 0. The results include those changes, while the structures, the relaxation that follows a capture and any other state's energy are the first cell's. Counting from the valence-band top, the first cell alone gave (+2/+1) at 2.97 eV; (+1/0) at 3.84 eV. A still larger cell might move (+2/+1) and the formation energy by up to as much again, either way.", "At a charge of +2, its 2 nearest Lu (at first 2.17 Å away) move about 0.15 Å outwards. At a charge of +1, with one unpaired electron and 65% of the atoms' spin on two Lu and three Ba, its 2 nearest Lu (at first 2.17 Å away) move about 0.1 Å outwards. At a charge of 0, its 2 nearest Lu (at first 2.17 Å away) move by under 0.05 Å on average.", "At a charge of +1 the defect can capture a hole from the valence-band top, which frees 3.13 eV. The atoms then move, by 5.6 amu^½ Å in mass-weighted distance, and give 1.02 eV to phonons, so the emission peaks at 2.11 eV. Of that relaxation, 0.36 eV is the correction for the cell's size, mostly for the ions' polarisation beyond it. The motion and its forces are only those within the cell. By the forces that set off that motion, the phonons' mean energy is 38 meV, and so the Huang–Rhys factor is 27. That makes the band 0.46 eV wide at half its height in the cold, and 0.58 eV at 300 K. The two states' parabolas cross 1.1 eV up, which is the classical barrier to capture without light. Any error in HSE06's gap passes into these energies. Stiff modes rule the phonons' mean energy, so the Huang–Rhys factor is a lower bound. In our tests in GaN, this method's emission peaks were 0.15 to 0.9 eV too low.", "No run was made at a negative charge, since the search stops where PBEsol shows no level of the defect's own for more electrons, so such a state isn't ruled out.", "The levels on the other sites are only for information, and are from r²SCAN's energies in the first supercell, counted from HSE06's valence-band top. On O3 it costs 0.08 eV more in mid-gap, and has (+2/+1) at 2.96 eV; (+1/0) at 3.78 eV; (0/−1) at 4.64 eV. On O2 it costs 0.16 eV more in mid-gap, and has (+2/+1) at 2.88 eV; (+1/0) at 3.81 eV; (0/−1) at 4.65 eV. Another site is within 0.1 eV of the cheapest somewhere in the gap, and its acceptor level may differ from the reported site's by over 0.25 eV, so the real crystal may have both sites' levels.", "O₂ is taken as no richer than at 1000 K and 1 bar, and all else is at 0 K. With the Fermi level less than 3.02 eV above the valence-band top its energy is below zero, so it would form until it had pushed the Fermi level back."]}, "run_times": {"this_property": ["Our DFT code, r²SCAN single point (16 atoms, 49 k-points): 20 s on 4 vCPUs (Intel Xeon Platinum 8124M).", "Our DFT code, HSE06 single point with band energies (16 atoms, 25 k-points, bands at 5 k-points): 68 s on 16 vCPUs (AMD EPYC).", "Our DFT code, r²SCAN single point with band energies (16 atoms, 81 k-points, bands at 4 k-points): 38 s on 4 vCPUs (Intel Xeon Platinum 8175M).", "Our DFT code, r²SCAN DFPT Γ-point phonons, permittivity and Born charges with their ground state (16 atoms, 49 k-points, further k-points of its own for the field's response): 44 s on 16 vCPUs (AMD EPYC).", "pydefect, finite-size charge corrections, 35 runs: 2 to 4 s each on 4 vCPUs, summing to 83 s.", "Its runs, timed or not, include those on the perfect crystal, and any on an element, but not those behind its hull of competing phases."]}}